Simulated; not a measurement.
{"formula": "TiRuAl2", "space_group": "F-43m", "property": "large polarons", "method": {"name": "r²SCAN, by Fröhlich's model and Feynman's solution of it, from the band masses, the Born charges and the vibrations at Γ", "program": "dft", "known_error": "In our tests on six simple semiconductors and halides, the electrons' coupling lay within 20% of the value that follows from measurements in five (listed by Devreese, arXiv:cond-mat/0004497) and was half of it in CuCl (whose measured phonon we took from memory), and holes, edges of d or f bands and compounds of Pb, Bi or Po weren't tested."}, "notes": ["Masses are in electron masses, at the polar phonons' energy from each band edge, and α is the Fröhlich coupling. The model leaves out short-range forces, which can trap a carrier whatever its α.", "The remaining notes are on the crystal's structure and ground state.", "In an intermetallic compound, boride, carbide or silicide of a transition metal, the gap in r²SCAN can be too wide as well as too narrow."], "caution": "Some of these results are doubtful; see the notes after them.", "values": {"electron_frohlich_coupling": 0.274, "electron_polaron_binding_meV": 9.4, "electron_polaron_mass_m_e": 0.47, "hole_frohlich_coupling": 0.312, "hole_polaron_binding_meV": 11, "hole_polaron_mass_m_e": 0.72, "mean_longitudinal_polar_phonon_meV": 34}, "structure": {"cell": {"a": 6.117}, "sites": [["Ti", "4a", 0, 0, 0], ["Ru", "4c", 0.25, 0.25, 0.25], ["Al", "4b", 0.5, 0.5, 0.5], ["Al", "4d", 0.75, 0.75, 0.75]], "relaxed_in": "r²SCAN", "starting_structure": "a calculated one from the Open Quantum Materials Database"}, "ground_state": {"method": "r²SCAN", "program": "dft", "energy_above_hull_meV_per_atom": 67, "magnetic_order": "none"}, "notes_on_the_results": {"notes": ["ε∞ is 26.60 and ε₀ is 54.9, and 1/ε∞ − 1/ε₀, as a mean over directions, is 0.0194. The longitudinal polar modes that screen most lie at about 35 meV.", "Electrons, at L: the conductivity mass is 0.45, and α uses ⟨√m⟩² = 0.51. Summed over the polar modes, α is 0.27, and with a mean phonon of 34 meV the length √(ħ/2mω) is 14.8 Å. The polaron is bound by 9.4 meV, and its mass is 0.47. With the band's anisotropy, the coupling is taken to add to the polaron's mass as α = 0.32 would in a round band. By direction and band, the masses run from about 0.24 to 0.83 or more, so one mass stands for them only roughly.", "Holes, at L: the conductivity mass is 0.68, and α uses ⟨√m⟩² = 0.66, over 2 bands. Summed over the polar modes, α is 0.31, and with a mean phonon of 34 meV the length √(ħ/2mω) is 13.0 Å. The polaron is bound by 10.8 meV, and its mass is 0.72.", "With so narrow a calculated gap, ε∞ and a light band's mass can be far off, and the polarons' values with them."]}, "run_times": {"this_property": ["r²SCAN DFPT Γ-point phonons, permittivity and Born charges with their ground state (4 atoms, 9×9×9 k-mesh, further k-points of its own for the field's response): 63 s on 4 vCPUs (Intel Xeon).", "r²SCAN single point with band energies, 2 runs (4 atoms, 7×7×7 k-mesh): 6 s (bands at 35 k-points) and 8 s (bands at 9 k-points) on 4 vCPUs (Intel Xeon).", "Together these used 5.1 vCPU-minutes."]}}